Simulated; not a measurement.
{"formula": "Sb5O7F", "space_group": "C2/m", "property": "orbital make-up of the electronic states", "method": {"name": "r²SCAN+rVV10, with Löwdin's projections of the states", "program": "our DFT code", "known_error": "In our tests on 61 crystals, our DFT code and VASP agreed within 0.05 eV on a centre and 1 point on a share nine times in ten, but another choice of orbitals often changes a share by 10 to 60% of itself, and typically moves a centre by 0.1 eV, or by 0.3 for an early metal's d and 0.7 for a metal's p."}, "notes": ["Our DFT code projects the states on free atoms' orbitals, made orthogonal by Löwdin's method, and our own script averages over energy, so counts and shares are approximate.", "A shell's centre is the mean energy of the middle 80% of its filled states, over all its element's atoms, and its marks are the means around their 10% and 90% points. Its count includes its share of the bonds, so a formally empty shell has one too.", "What a shell has below the lowest energy that is counted, as in the 2s bands of N, O and F, is left out, so its count can be short.", "Energies are from the valence-band top, and states are counted down to −12 eV, or −17 for Sb 5s. A shell may have gaps between its marks, so its centre is a mean and needn't be a level. Weight in a distant band can pull a mark far out, and the centre too.", "The shares of the highest filled and the lowest empty state are means over any states that are degenerate with them. Those within 0.3 eV can differ, since a flatter band nearby can outweigh that state.", "The rest of the states lies in shells that aren't named, such as most elements' outer s, or in no orbital, as between the atoms.", "These states are calculated without spin–orbit coupling, which would split Sb 5p.", "The remaining notes are on the crystal's structure and ground state.", "The gap in r²SCAN+rVV10 is typically 20 to 30% too narrow, by our tests."], "caution": "The crystal's structure or ground state is in some doubt; see the notes after the results.", "structure": {"cell": {"a": 19.964, "b": 4.08, "c": 11.65, "beta": 111.08}, "sites": [["Sb", "4i", 0.056, 0, 0.4193], ["Sb", "4i", 0.0707, 0, 0.1357], ["Sb", "4i", 0.2809, 0, 0.6607], ["Sb", "4i", 0.3277, 0, 0.967], ["Sb", "4i", 0.3585, 0, 0.3416], ["O", "4i", 0.1188, 0, 0.3218], ["O", "4i", 0.1346, 0, 0.5858], ["O", "4i", 0.1505, 0, 0.0708], ["O", "4i", 0.2456, 0, 0.7986], ["O", "4i", 0.2664, 0, 0.3648], ["O", "4i", 0.3823, 0, 0.8336], ["O", "4i", 0.4213, 0, 0.5266], ["F", "4i", 0.4387, 0, 0.0711]], "relaxed_in": "r²SCAN+rVV10", "starting_structure": "a calculated one from the Alexandria database"}, "values": {"filled_shells": {"Sb 5s": {"electrons_per_atom": 1.6, "centre_eV": -6.18, "lower_mark_eV": -9.4, "upper_mark_eV": -0.5}, "Sb 5p": {"electrons_per_atom": 1.5, "centre_eV": -3.54, "lower_mark_eV": -6.0, "upper_mark_eV": -0.6}, "O 2p": {"electrons_per_atom": 5.0, "centre_eV": -3.31, "lower_mark_eV": -7.2, "upper_mark_eV": -0.9}, "F 2p": {"electrons_per_atom": 5.7, "centre_eV": -3.13, "lower_mark_eV": -5.0, "upper_mark_eV": -1.8}}, "shares_within_0.3_eV_of_the_valence_band_top_percent": {"O 2p": 51, "Sb 5s": 25, "Sb 5p": 18, "F 2p": 4, "the rest": 3}, "shares_within_0.3_eV_of_the_conduction_band_bottom_percent": {"Sb 5p": 66, "O 2p": 17, "Sb 5s": 2, "the rest": 15}, "shares_of_the_highest_filled_state_percent": {"O 2p": 46, "Sb 5s": 25, "Sb 5p": 19, "F 2p": 7, "the rest": 2}, "shares_of_the_lowest_empty_state_percent": {"Sb 5p": 65, "O 2p": 17, "Sb 5s": 2, "F 2p": 1, "the rest": 14}}, "ground_state": {"method": "r²SCAN+rVV10", "program": "our DFT code", "energy_above_hull_meV_per_atom": 93, "magnetic_order": "none"}, "notes_on_the_results": {"notes": ["The remaining notes are on the crystal's structure and ground state.", "The crystal's relaxation began in space group P-1 with 26 atoms in the primitive cell, and ended within 0.03 Å of the higher symmetry of space group C2/m.", "Another structure of this formula, one from the Materials Project in space group P2_1/c, lies 13 meV per atom below the crystal."]}, "run_times": {"this_property": ["Our DFT code, r²SCAN+rVV10 single point with density of states (26 atoms, 63 k-points, 420-point k-mesh for the density of states): 4.1 min on 16 vCPUs (Intel Xeon)."]}}